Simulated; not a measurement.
{"formula": "Al8SiO14", "space_group": "Pmc2_1", "property": "surface energy and band edges", "of": {"face": "(0 1 0)", "termination": "Al, with half a plane of O at 0.66 Å, O (out of AlO2) at 1.62 Å, Al at 2.19 Å, O at 2.30 Å, AlO (out of AlO2) at 2.49 Å, Si at 3.04 Å, 2 O at 3.28 Å, half a plane of O at 3.46 Å, Al at 3.85 Å, Al at 4.03 Å and O at 4.36 Å beneath it as cut"}, "method": {"name": "r²SCAN on a slab", "program": "dft"}, "notes": ["The cut isn't flat, but goes round some atoms.", "The cut breaks 11.8 Al–O (1.91 to 2.20 Å) bonds per nm², for the two new faces together.", "The slab is bare and stoichiometric. A learned potential (PET-OMat) chose its cut and starting positions, from which r²SCAN relaxed it, with its middle held.", "The remaining notes are on the crystal's structure and ground state.", "The gap in r²SCAN is typically 20 to 30% too narrow, by our tests."], "caution": "Some of these results are doubtful; see the notes after them.", "structure": {"cell": {"a": 2.938, "b": 7.688, "c": 22.99}, "sites": [["Al", "2a", 0, -0.003, 0], ["Al", "2a", 0, 0.0632, 0.1306], ["Al", "2a", 0, 0.1047, 0.7964], ["Al", "2a", 0, 0.4414, 0.6987], ["Al", "2a", 0, 0.4845, 0.825], ["Al", "2b", 0.5, 0.2684, 0.5858], ["Al", "2b", 0.5, 0.2302, 0.2442], ["Al", "2b", 0.5, 0.2459, 0.9108], ["Si", "2a", 0, 0.3737, 0.0292], ["O", "2a", 0, 0.1611, 0.8708], ["O", "2a", 0, 0.1587, 0.1964], ["O", "2a", 0, 0.2028, 0.5352], ["O", "2a", 0, 0.1802, 0.0597], ["O", "2a", 0, 0.3202, 0.7657], ["O", "2a", 0, 0.3447, 0.6295], ["O", "2a", 0, 0.3165, 0.2896], ["O", "2a", 0, 0.3426, 0.9605], ["O", "2b", 0.5, 0.0059, 0.2797], ["O", "2b", 0.5, 0.0523, 0.6199], ["O", "2b", 0.5, 0.0488, 0.964], ["O", "2b", 0.5, 0.4492, 0.8653], ["O", "2b", 0.5, 0.4409, 0.2008], ["O", "2b", 0.5, 0.4699, 0.0471]], "relaxed_in": "r²SCAN", "starting_structure": "a calculated one from the Materials Project", "slab": {"atoms": 138, "thickness_A": 23.1, "surface_cell": {"a": 2.94, "b": 22.99, "gamma": 90.0}}}, "values": {"surface_energy_J_per_m2": null, "ionisation_energy_eV": null, "electron_affinity_eV": null}, "ground_state": {"method": "r²SCAN", "program": "dft", "energy_above_hull_meV_per_atom": 104, "magnetic_order": "none"}, "notes_on_the_results": {"notes": ["More than 3.5 Å below the face, neighbouring atoms move 1.8 Å against each other as the slab relaxes, so it may no longer be a piece of this crystal. So its figures are unreliable, and none is given as a value."], "on_the_method": {"known_error": "None applies, since it gives no value."}}, "run_times": {"this_property": ["The learned potential PET-OMat, first guess at the structure, which DFT may not use (46 atoms): 15 s on 4 vCPUs (AMD EPYC).", "The learned potential PET-OMat, screening and relaxations of candidate slabs, 8 runs: from 10 s (at most 128 atoms) to 16 min (at most 200 atoms, 7 faces) on 16 vCPUs, summing to 51 min.", "r²SCAN single point, 24 runs: from 12 s (46 atoms, 35 k-points) to 23 min (230 atoms, 38 k-points, cell with vacuum) on 16 vCPUs (AMD EPYC), summing to 83 min.", "r²SCAN single point, 2 runs (46 atoms, 28 k-points): 38 to 40 s each on 4 vCPUs (AMD EPYC).", "r²SCAN single point, 2 runs: 6 s (46 atoms, 513 k-points) and 8 s (92 atoms, 240 k-points) on one H100 GPU.", "r²SCAN single point (46 atoms, 418 k-points): 8.0 min on 4 vCPUs (Intel Xeon Platinum 8488C).", "r²SCAN relaxation in a fixed cell, 3 runs (cell with vacuum): from 38 s (92 atoms, 6 k-points, 5 steps) to 9.8 min (138 atoms, 26 k-points, 19 steps) on 16 vCPUs (AMD EPYC), summing to 12 min.", "r²SCAN single point with band energies (138 atoms, 57 k-points, bands at 19 k-points, cell with vacuum): 4.9 min on 16 vCPUs (AMD EPYC).", "r²SCAN single point with band energies (46 atoms, 21 k-points, bands at 1 k-point): 25 s on 4 vCPUs (AMD EPYC).", "HSE06 single point (46 atoms, 21 k-points): 29 s on 16 vCPUs (AMD EPYC).", "Together these used 41 vCPU-hours and 14 s of an H100.", "These runs were for 8 cuts of its faces together."]}}